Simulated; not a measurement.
{"formula": "Nd3CuSiS7", "space_group": "P6_3", "property": "band gap", "method": {"name": "HSE06, without phonons or spin–orbit coupling", "program": "our DFT code", "known_error": "In our tests on 80 compounds of Cu or Ag, HSE06 missed the measured gap by 0.35 eV on average, and was usually too narrow."}, "notes": ["HSE06's band edges were sought on its k-mesh, at points where the ground state's bands lie at or near their edges, and where its own levels pointed to a narrower gap. So a place that symmetry doesn't fix is usually taken from those bands, and is only rough.", "Real 4f levels can lie within the gap, and absorb light below it.", "Coordinates of k are in the reciprocal axes of the conventional cell.", "The remaining notes are on the crystal's structure and ground state.", "Nd is calculated as trivalent, with its 4f electrons held in the core, so their moment and levels are left out. Its PAW file is pslibrary's, regenerated with an added f projector that was set by agreement with VASP."], "structure": {"cell": {"a": 10.19, "c": 5.782}, "sites": [["Nd", "6c", 0.1246, 0.357, 0], ["Cu", "2a", 0, 0, 0.4748], ["Si", "2b", "1/3", "2/3", 0.5871], ["S", "2b", "1/3", "2/3", 0.2238], ["S", "6c", 0.087, 0.2506, 0.4844], ["S", "6c", 0.113, 0.5881, 0.7292]], "relaxed_in": "r²SCAN", "starting_structure": "a calculated one from the Materials Project"}, "values": {"band_gap_eV": 2.53, "gap_type": "indirect", "valence_top_at": "near k = (0, 0, 0.25)", "conduction_bottom_at": "K", "least_direct_gap_eV": 2.71, "least_direct_gap_at": "near k = (0.33, 0.25, 0)"}, "ground_state": {"method": "r²SCAN", "program": "our DFT code", "energy_above_hull_meV_per_atom": 0, "band_gap_eV": 1.86, "magnetic_order_without_4f_moments": "none"}, "run_times": {"this_property": ["Our DFT code, HSE06 single point with band energies (24 atoms, 36 k-points, bands at 4 k-points): 6.4 min on 16 vCPUs (AMD EPYC)."]}}